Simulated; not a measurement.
{"formula": "CaFeAsF", "space_group": "P4/nmm", "property": "lattice thermal conductivity", "of": {"temperature_K": 600}, "method": {"name": "the phonons' Boltzmann equation with three-phonon, four-phonon and isotope scattering but none by spins, and wave-like tunnelling between branches, on forces from r²SCAN", "program": "The DFT code, phono3py 4.13 and FourPhonon 1.3, with our own scripts for the force constants", "known_error": "In our test of r²SCAN near 300 K on 44 crystals that are bonded in three dimensions, it lay typically 13% above single crystals' measured values and 50% above polycrystals', and one in ten was off by a factor of 2. None of those was a metal or a magnet, or held hydrogen."}, "notes": ["The crystal is taken as perfectly ordered, and any mixing of its elements on one kind of site, as in a solid solution, would usually lower the conductivity, and greatly if their masses differ widely.", "The conductivity is a mean over directions, for the perfect lattice as it is at 0 K, whether or not that survives to this temperature.", "The force constants were fitted to the forces in 48 randomly displaced supercells, with Born charges found by perturbation theory with PBEsol+U, on the crystal as relaxed in that, with a U of 3.5 eV on Fe.", "The strongest bonds set the cubic forces' share, which says little of a loosely held atom.", "The carriers' medians are weighted by the heat that each mode carries, and that of the free path needn't be the product of the other two. These medians follow whichever modes still carry the heat, so more scattering can raise them.", "The carriers' speed along a direction is only its part that way, and the figures that name no direction are of the mean.", "Branches are counted from the lowest at each wavevector.", "The phonons' mesh has 1,183 wavevectors, and a listed mode's share of the heat is that of all its equivalent wavevectors together. The modes nearest Γ also stand for the longer waves that the mesh misses, so their shares, and those of the lowest frequencies, depend on the mesh. The four-phonon rates are sampled at random, so the lifetime and share of a mode that is scattered mostly that way can be far off.", "Tunnelling between branches is in the conductivity, and is left out of the shares of the heat and of the medians.", "The heat capacity and the diffusivity too are the vibrations' alone.", "Wavevectors q are in the reciprocal axes of the conventional cell.", "The remaining notes are on the crystal's structure and ground state.", "In square sheets of Fe in tetrahedra, r²SCAN gives moments that are too large, and often a gap. Real crystals with such sheets are mostly metals, with smaller moments or, as in FeSe and LiFeAs, no magnetic order.", "r²SCAN can choose the wrong magnetic order, or give one to a crystal that really has none."], "caution": "The crystal's structure or ground state is in some doubt; see the notes after the results.", "structure": {"origin_choice": 2, "cell": {"a": 3.915, "c": 8.583}, "sites": [["Ca", "2c", 0.25, 0.25, 0.3502], ["Fe", "2a", 0.75, 0.25, 0], ["As", "2c", 0.25, 0.25, 0.8314], ["F", "2b", 0.75, 0.25, 0.5]], "relaxed_in": "r²SCAN", "starting_structure": "a calculated one from the Open Quantum Materials Database"}, "values": {"conductivity_W_per_m_K": 3.3, "conductivity_by_axis_W_per_m_K": {"a": 4.0, "b": 4.0, "c": 1.8}, "isotopically_pure_conductivity_W_per_m_K": 3.3, "conductivity_in_100_nm_grains_W_per_m_K": 2.6, "conductivity_by_axis_within_one_100_nm_grain_W_per_m_K": {"a": 3.3, "b": 3.3, "c": 1.3}, "frequency_below_which_heat_is_carried_in_100_nm_grains_cm-1": {"50%": 88, "90%": 239}, "percent_of_heat_by_the_lowest_three_branches_in_100_nm_grains": 57, "lattice_thermal_diffusivity_mm2_per_s": 1.3, "isochoric_heat_capacity_MJ_per_m3_K": 2.46, "heat_carriers": {"median_free_path_nm": 9.0, "median_speed_km_per_s": 2.4, "median_lifetime_ps": 4.3, "percent_of_heat_capacity_that_carries_half_the_heat": 1.9}, "heat_carriers_along_the_best_direction": {"median_speed_km_per_s": 1.8, "median_lifetime_ps": 3.3, "percent_of_heat_capacity_that_carries_half_the_heat": 1.8}, "heat_carriers_along_the_worst_direction": {"median_speed_km_per_s": 2.0, "median_lifetime_ps": 9.1, "percent_of_heat_capacity_that_carries_half_the_heat": 0.28}, "frequency_below_which_heat_is_carried_cm-1": {"50%": 71, "90%": 220}, "percent_of_heat_by_frequency_cm-1": {"0 to 50": 37, "50 to 100": 27, "100 to 150": 15, "150 to 200": 7, "200 to 250": 7, "250 to 300": 4, "over 300": 3}, "percent_of_heat_by_branch": {"1": 21, "2": 18, "3": 27, "4": 3, "5": 5, "6": 3, "7 to 24": 24}, "modes_that_carry_the_most_heat": [{"branch": 3, "at": "q = (1/13, 0, 0)", "equivalent_wavevectors": 4, "frequency_cm-1": 34, "speed_km_per_s": 5.0, "lifetime_ps": 28, "percent_of_heat": 4.9}, {"branch": 3, "at": "q = (0, 0, 1/7)", "equivalent_wavevectors": 2, "frequency_cm-1": 25, "speed_km_per_s": 4.4, "lifetime_ps": 65, "percent_of_heat": 3.4}, {"branch": 1, "at": "q = (1/13, 0, 1/7)", "equivalent_wavevectors": 8, "frequency_cm-1": 22, "speed_km_per_s": 2.6, "lifetime_ps": 41, "percent_of_heat": 3.2}, {"branch": 2, "at": "q = (1/13, 0, 0)", "equivalent_wavevectors": 4, "frequency_cm-1": 23, "speed_km_per_s": 3.4, "lifetime_ps": 33, "percent_of_heat": 2.6}, {"branch": 3, "at": "q = (1/13, 0, 1/7)", "equivalent_wavevectors": 8, "frequency_cm-1": 43, "speed_km_per_s": 4.8, "lifetime_ps": 8.9, "percent_of_heat": 2.3}, {"branch": 3, "at": "q = (1/13, 1/13, 0)", "equivalent_wavevectors": 4, "frequency_cm-1": 48, "speed_km_per_s": 4.9, "lifetime_ps": 14, "percent_of_heat": 1.9}, {"branch": 2, "at": "q = (1/13, 0, 1/7)", "equivalent_wavevectors": 8, "frequency_cm-1": 27, "speed_km_per_s": 3.2, "lifetime_ps": 15, "percent_of_heat": 1.8}, {"branch": 3, "at": "q = (1/13, 1/13, 1/7)", "equivalent_wavevectors": 8, "frequency_cm-1": 55, "speed_km_per_s": 4.6, "lifetime_ps": 6.8, "percent_of_heat": 1.4}], "heat_capacity_weighted_anharmonic_linewidth_percent_of_frequency": 2.8, "that_linewidth_without_four_phonon_scattering_percent": 1.7, "cubic_forces_at_classical_thermal_displacements_percent_of_harmonic": 28, "four_phonon_percent_of_heat_carrying_phonons_scattering": 18, "tunnelling_percent_of_conductivity": 6}, "ground_state": {"method": "r²SCAN", "program": "dft", "energy_above_hull_meV_per_atom": 0, "magnetic_order": "antiferromagnetic"}, "notes_on_the_results": {"notes": ["The forces are those of the antiferromagnetic state that was calculated, at 0 K. Its spins then have less symmetry than the crystal, so the fit averages the force constants over their domains, and misses the harmonic forces by 8.0%. Heat that the spins carry is left out, and so is their scattering of phonons. That scattering would lower the lattice's part, above all where the spins are disordered. In our test at 300 K, MnF₂, MnO and MnTe, and NiO and Fe₂O₃ with a U, came out at 0.7 to 1.4 times their measured conductivities, but Cr₂O₃ at 3.4 times.", "The conductivity would be 27% higher without four-phonon scattering, and 2% lower in the relaxation-time approximation.", "Our own correction for the longest sound waves, which phono3py's mesh samples poorly, gives 10% of the conductivity.", "The grains' walls are taken to scatter every phonon. The conductivity in grains includes 0.21 W/(m K) of tunnelling, which was calculated again with the walls' scattering added to the modes' widths. The values by axis within one grain include tunnelling.", "Tunnelling isn't calculated again for the mean values without four-phonon scattering and with one isotope of each element, but is held at 0.21 W/(m K).", "By the fitted force constants, the lowest optical mode at Γ is 97 cm⁻¹, moving the atoms mostly perpendicular to c, with 45% of its kinetic energy on Ca, 23% on F, 19% on Fe and 13% on As; and the lowest mode of the waves that double the cell, at Z, is 45 cm⁻¹, moving the atoms mostly perpendicular to c, with 50% of its kinetic energy on As and 49% on Fe. A mode can be low because its atoms are heavy, so these shares needn't show which atom is held most loosely.", "A separate calculation of its harmonic spectrum, by frozen waves, found no imaginary mode at its own wavevectors.", "The remaining notes are on the crystal's structure and ground state.", "In its magnetic order, a distortion strains the crystal by up to 1.5%, which is averaged out in the structure that is given."]}, "run_times": {"this_property": ["Drawing of randomly displaced supercells: 2 s on 4 vCPUs (AMD EPYC).", "r²SCAN single point, 52 runs (spin-polarised): from 31 s (48 atoms, 24 k-points) to 4.2 min (80 atoms, 36 k-points) on 16 vCPUs (AMD EPYC), summing to 95 min.", "PBEsol+U single point, 7 runs (16 atoms, spin-polarised): from 9 s (24 k-points, light settings) to 33 s (192 k-points) on 4 vCPUs (AMD EPYC), summing to 1.8 min.", "PBEsol+U relaxation (16 atoms, 72 k-points, spin-polarised, 6 steps): 13 s on 16 vCPUs (AMD EPYC).", "PBEsol+U search for the lowest filling of the orbitals (16 atoms, 9 k-points, spin-polarised, light settings): 6 s on 4 vCPUs (AMD EPYC).", "PBEsol+U single point with band energies, 2 runs (16 atoms, 147 k-points, spin-polarised): 11 s (bands at 19 k-points) and 30 s (bands at 93 k-points) on 16 vCPUs (AMD EPYC).", "PBEsol+U DFPT permittivity and Born charges with their ground state (16 atoms, 147 k-points, 392-point k-mesh for the density and further k-points of its own for the field's response, spin-polarised): 2.3 min on 32 vCPUs (AMD EPYC).", "phono3py and FourPhonon, phonon Boltzmann transport with three-phonon scattering and randomly sampled four-phonon processes, after a fit of force constants to given forces (8 atoms, 1,183 three-phonon q-points): 2.0 min on 16 vCPUs (Intel Xeon).", "Together these used 27 vCPU-hours."]}}